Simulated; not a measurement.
{"formula": "Mg3Ag2Zn4", "space_group": "C2/m", "property": "orbital make-up of the electronic states", "method": {"name": "r²SCAN, with Löwdin's projections of the states", "program": "our DFT code", "known_error": "In our tests on 61 crystals, our DFT code and VASP agreed within 0.05 eV on a centre and 1 point on a share nine times in ten, but another choice of orbitals often changes a share by 10 to 60% of itself, and typically moves a centre by 0.1 eV, or by 0.3 for an early metal's d and 0.7 for a metal's p."}, "notes": ["Our DFT code projects the states on free atoms' orbitals, made orthogonal by Löwdin's method, and our own script averages over energy, so counts and shares are approximate.", "A shell's centre is the mean energy of the middle 80% of its filled states, over all its element's atoms, and its marks are the means around their 10% and 90% points. Its count includes its share of the bonds, so a formally empty shell has one too.", "In our tests against measurement (in arXiv:1505.05245 and arXiv:2007.11150), r²SCAN put the d states of Zn and Cd 1.6 to 3.2 eV too high.", "Energies are from the Fermi level, and states are counted down to −12 eV, or −17 for Zn 3d. A shell may have gaps between its marks, so its centre is a mean and needn't be a level. Weight in a distant band can pull a mark far out, and the centre too.", "Densities of states are of both spins, and are converged to about 5%, except beside narrow peaks and in dips. Those at the Fermi level are averaged over about 0.1 eV, so beside a steep edge they take in its tail."], "caution": "Some of these results are doubtful; see the notes after them.", "structure": {"cell": {"a": 13.066, "b": 4.503, "c": 5.362, "beta": 101.69}, "sites": [["Mg", "2a", 0, 0, 0], ["Mg", "4i", 0.1628, 0, 0.5522], ["Ag", "4i", 0.3779, 0, 0.7898], ["Zn", "4i", 0.2309, 0, 0.0998], ["Zn", "4i", 0.4317, 0, 0.3003]], "relaxed_in": "r²SCAN", "starting_structure": "a calculated one from the Alexandria database"}, "values": {"filled_shells": {"Ag 4d": {"electrons_per_atom": 9.9, "centre_eV": -5.72, "lower_mark_eV": -6.6, "upper_mark_eV": -5.0}, "Zn 3d": {"electrons_per_atom": 10.0, "centre_eV": -7.87, "lower_mark_eV": -8.3, "upper_mark_eV": -7.4}}, "states_at_the_fermi_level_per_eV_per_atom": 0.22, "mean_states_per_eV_per_atom_in_ranges_from_the_fermi_level": {"−1.5 to 0 eV": 0.28, "−0.3 to 0 eV": 0.21, "0 to 0.3 eV": 0.23, "0 to 1.5 eV": 0.27}, "shares_at_the_fermi_level_percent": {"Ag 4d": 3, "Zn 3d": 1, "the rest": 97}, "states_at_the_fermi_level_per_eV_per_atom_of_its_element": {"Ag 4d": 0.026, "Zn 3d": 0.004}}, "ground_state": {"method": "r²SCAN", "program": "our DFT code", "energy_above_hull_meV_per_atom": 89, "magnetic_order": "none"}, "notes_on_the_results": {"notes": ["Within 1.5 eV of the Fermi level the density of states, per eV and atom and averaged over about 0.1 eV, is highest (0.34) at −1.30 eV. Within 1.5 eV of the Fermi level it is lowest (0.21) at −0.30 eV.", "The rest of the states lies in shells that aren't named, such as most elements' outer s, or in no orbital, as between the atoms. At the Fermi level it is so large that the named shells are a poor description. Most metals' empty p shells aren't projected on, so their neighbours' counts and shares take in part of that weight."]}, "run_times": {"this_property": ["Our DFT code, r²SCAN single point with density of states (9 atoms, 567 k-points, 3,328-point k-mesh for the density of states): 58 s on 16 vCPUs (AMD EPYC)."]}}